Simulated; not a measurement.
{"formula": "FePd6Au5", "space_group": "Cmmm", "property": "Bader charges", "method": {"name": "r²SCAN, with Bader's analysis of the density", "program": "our DFT code", "known_error": "In our tests on over 100 crystals, our DFT code's and VASP's mean charges of an element differed by 0.01 e in the median, and by about 0.3 e at most, in perchlorates, where our DFT code's match a calculation with all the electrons."}, "notes": ["Sites are numbered by element in the order of the structure's list, and are given only where an element's atoms differ by 0.05 e or more.", "A Bader charge is not an oxidation state: in a salt it's usually smaller, and in an alloy it also counts how the atoms share the space.", "Our own script averages the atoms' charges, and gives any maximum of the density on a bond between two like atoms of a non-metal or metalloid to those atoms.", "Electrons between the atoms, as in an electride, count as an atom's unless the density has a maximum there.", "The values leave out spin–orbit coupling.", "The remaining notes are on the crystal's structure and ground state.", "r²SCAN puts the magnetic metals Cr, Fe and Co too low in energy beside many of their compounds, so one that has been made can seem unstable, most of all where that element is among its competing phases.", "r²SCAN can give a metal moments that are too large, or that the real one lacks, and can choose the wrong order."], "caution": "The crystal's structure or ground state is in some doubt; see the notes after the results.", "structure": {"cell": {"a": 4.077, "b": 12.218, "c": 7.622}, "sites": [["Fe", "2a", 0, 0, 0], ["Pd", "4l", 0, 0.5, 0.2363], ["Pd", "8n", 0, 0.1625, 0.2438], ["Au", "2d", 0, 0, 0.5], ["Au", "4i", 0, 0.3338, 0], ["Au", "4j", 0, 0.3339, 0.5]], "relaxed_in": "r²SCAN", "starting_structure": "a calculated one from the Alexandria database"}, "values": {"mean_charges_e": {"Fe": 0.94, "Pd": -0.03, "Au": -0.16}, "charges_of_unlike_sites_e": {"Pd1": -0.07, "Pd2": -0.01, "Au1": -0.1, "Au2": -0.23, "Au3": -0.11}, "mean_basin_volumes_Å3": {"Fe": 10.8, "Pd": 15.3, "Au": 17.4}}, "ground_state": {"method": "r²SCAN", "program": "our DFT code", "energy_above_hull_meV_per_atom": 6, "magnetic_order": "ferromagnetic", "kind_of_order_is_decided_in_this_method": false}, "notes_on_the_results": {"notes": ["The remaining notes are on the crystal's structure and ground state.", "The magnetic order is undecided, since the lowest states are too close to rank with confidence."]}, "run_times": {"this_property": ["Our DFT code, r²SCAN single point with Bader charges (12 atoms, 576 k-points, spin-polarised): 53 s on 16 vCPUs (AMD EPYC)."]}}